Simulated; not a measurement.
{"material": "ScCo on Ge(111)", "family": "metallic compounds on silicon and germanium", "design": {"semiconductor": "Ge", "face": "(111)", "contact": "ScCo"}, "name": "ScCo on Ge(111)", "semiconductor": "Ge", "semiconductor_face": "(111)", "contact": "ScCo", "contact_structure": "relaxed from COD 1523971", "contact_space_group": "Pm-3m", "spin": "none, so any magnetic order is left out", "terminating_element": null, "segregated_element": null, "method": "Periodic cells of alternating semiconductor and contact, each with two interfaces and its own orientation of the contact, which takes the strain. The learned potential PET-MAD chose each cell's endings and arrangement. Our DFT code then relaxed all but the semiconductor's middle in r²SCAN (PAW, 480 eV). A barrier joins r²SCAN's Fermi level to the bulk's HSE06 band edges through the electrostatic potential in that middle, with spin–orbit coupling in the valence edge. It and the interface energy are means of the cell's two interfaces. The interface energy is against the bulk semiconductor and the strained contact, whose strain energy is the learned potential's, at the chemical potentials given, which are in the middle of any range that is left free, and against the pure element for any added atoms. That with no reservoir has each cell at the potentials that favour it least, of those that the two crystals allow. A relaxation has settled once its forces are under 0.12 eV/Å and the next step promises under 0.03 eV, or once they are under 0.35 eV/Å and two steps have gained under 0.03 eV.", "check_against_measurements": {"summary": "This method failed its comparison with measurements on such contacts. Against published barriers of 12 compound contacts on Si and Ge, half of them sputtered nitrides and most with one reading, it was 0.30 eV off (root mean square). The difference between two contacts was 0.36 eV off, which is worse than the 0.26 eV of predicting none, and had the right sign in only 7 of 18 pairs that differ by 0.2 eV or more. Three of the nitrides, including the worst miss, had an amorphous layer at the interface, which the calculation lacks, but it fails without them too. SiGe and interface energies are unchecked. So these values are this method's, and aren't known to be a real contact's.", "properties": {}}, "known_limit": "In the comparison with measurements, six of the seven contacts on Ge whose electron barriers were calculated under 0.35 eV measure 0.49 to 0.60 eV. So a low calculated electron barrier on Ge, or a high one for holes, is probably not a real contact's.", "notes": ["every interface is clean and at 0 K; the search lets the outer 3 to 4 Å of each crystal mix, which for a reactive metal can take up most or all of the contact, as that may be only 11 Å thick", "the search is short and can miss the lowest arrangement, and the barriers have no image lowering or band bending", "the k-mesh is shifted to leave out the zone's centre, so states at a band's very edge aren't sampled; a negative barrier means that the Fermi level lies in the band, and its size is rough", "VASP supplied the band edges' small steps from the k-mesh to the true extrema, and the spin–orbit shift"], "caution": "Some of these results are doubtful; see the notes after them.", "electron_barrier_eV": 0.26, "hole_barrier_eV": 0.4, "hse06_band_gap_eV": 0.65, "interface_energy_J_per_m2": -0.02, "interface_energy_with_no_reservoir_J_per_m2": 0.13, "values_are": "means over the cells", "cells_without_a_result": 0, "barrier_standard_error_eV": 0.13, "barrier_standard_error_is": "from the difference between a cell's two interfaces", "chemical_potentials_against_the_elements_eV": {"Ge": 0.0, "Sc": -0.32, "Co": -0.32}, "cells": [{"contact_face": "(110)", "contact_strains_percent": [2.8, -2.6], "area_angstrom2": 111.6, "formula": "Co52Ge119Sc57", "electron_barrier_eV": 0.31, "hole_barrier_eV": 0.34, "interface_energy_J_per_m2": -0.04, "rough_electron_barriers_at_the_semiconductors_upper_and_lower_faces_from_the_field_in_its_middle_eV": [-0.05, 0.67], "depth_of_the_deepest_atom_whose_bonding_differs_from_the_bulks_angstrom": 3.4, "k_mesh": [4, 4, 1], "largest_force_eV_per_angstrom": 0.036, "relaxation_settled": true, "thickest_mixed_layer_angstrom": 4.1, "contact_atoms": 109, "contact_atoms_over_3.6_angstrom_from_the_semiconductors": 48, "structure_from_the_learned_potential": {"lattice_angstrom": [[-2.007, 10.427, 0.0], [-10.033, -3.476, 0.0], [5.238, 0.029, 38.272]], "species": ["Co", "Sc", "Co", "Sc", "Sc", "Sc", "Co", "Co", "Sc", "Sc", "Sc", "Co", "Sc", "Co", "Co", "Co", "Ge", "Ge", "Ge", "Sc", "Co", "Sc", "Co", "Sc", "Sc", "Co", "Sc", "Ge", "Ge", "Sc", "Co", "Sc", "Ge", "Ge", "Ge", "Ge", "Ge", "Sc", "Ge", "Ge", "Ge", "Sc", "Ge", "Ge", "Ge", "Ge", "Ge", "Ge", "Ge", "Ge", "Ge", "Ge", "Ge", "Ge", "Ge", "Ge", "Ge", "Ge", "Ge", "Ge", "Ge", "Ge", "Ge", "Ge", "Ge", "Ge", "Ge", "Ge", "Ge", "Ge", "Ge", "Ge", "Ge", "Ge", "Ge", "Ge", "Ge", "Ge", "Ge", "Ge", "Ge", "Ge", "Ge", "Ge", "Ge", "Ge", "Ge", "Ge", "Ge", "Ge", "Ge", "Ge", "Ge", "Ge", "Ge", "Ge", "Ge", "Ge", "Ge", "Ge", "Ge", "Ge", "Ge", "Ge", "Ge", "Ge", "Ge", "Ge", "Ge", "Ge", "Ge", "Ge", "Ge", "Ge", "Ge", "Ge", "Ge", "Ge", "Ge", "Ge", "Ge", "Ge", "Ge", "Ge", "Ge", "Ge", "Ge", "Ge", "Ge", "Ge", "Ge", "Ge", "Ge", "Ge", "Ge", "Ge", "Ge", "Ge", "Sc", "Sc", "Sc", "Sc", "Sc", "Sc", "Sc", "Ge", "Co", "Co", "Co", "Co", "Co", "Co", "Co", "Ge", "Ge", "Ge", "Ge", "Ge", "Ge", "Ge", "Ge", "Co", "Co", "Co", "Sc", "Sc", "Ge", "Co", "Sc", "Sc", "Sc", "Sc", "Co", "Sc", "Sc", "Sc", "Co", "Co", "Co", "Co", "Co", "Co", "Co", "Co", "Co", "Co", "Co", "Co", "Sc", "Sc", "Sc", "Sc", "Sc", "Sc", "Sc", "Sc", "Co", "Co", "Co", "Co", "Co", "Co", "Co", "Co", "Sc", "Sc", "Sc", "Sc", "Sc", "Sc", "Sc", "Sc", "Co", "Co", "Co", "Co", "Co", "Co", "Co", "Co", "Sc", "Sc", "Sc", "Sc", "Sc", "Sc", "Sc", "Sc"], "cartesian_positions_angstrom": [[-4.212, 4.437, -15.54], [-6.728, 3.657, -15.471], [-0.77, 0.37, -15.467], [-2.558, 2.408, -15.464], [-7.545, 0.6, -15.337], [-8.332, -2.364, -15.425], [-5.756, -1.421, -15.474], [-5.069, 1.551, -15.472], [-10.997, 5.049, -15.343], [-1.697, 5.44, -15.328], [-6.034, 6.65, -15.345], [-8.532, 5.991, -15.363], [-3.313, -0.659, -15.262], [-9.222, 2.884, -15.256], [-10.105, -0.204, -15.204], [-3.534, 7.51, -15.076], [-3.08, 9.417, -13.663], [-3.942, 5.596, -13.592], [-5.361, 0.21, -13.558], [-8.576, 4.54, -13.224], [-7.009, 2.104, -13.316], [-8.063, 7.852, -13.244], [-10.911, 6.76, -13.224], [-4.679, 2.926, -13.183], [-9.511, 1.349, -13.085], [-2.212, 4.069, -13.119], [-0.912, 1.744, -12.994], [-8.349, -1.182, -12.865], [-5.232, 7.673, -12.799], [-1.742, 7.195, -12.531], [-6.129, 5.407, -12.457], [-3.24, -0.24, -11.562], [-9.94, 5.945, -11.322], [-6.781, 3.445, -11.283], [-2.932, 2.529, -11.183], [-1.374, 4.723, -11.068], [-2.298, 10.182, -11.016], [-6.748, 0.504, -11.225], [-7.498, 6.659, -10.925], [-9.477, 3.305, -10.87], [-3.66, 7.965, -10.8], [-4.17, 5.091, -10.784], [-4.103, 0.01, -8.884], [-8.043, -0.013, -8.836], [-2.048, 3.482, -8.795], [-6.098, 3.409, -8.744], [-10.033, -3.429, -8.556], [-4.075, 7.073, -8.516], [-7.942, 6.9, -8.529], [-9.992, 3.421, -8.493], [-2.112, 1.141, -7.833], [-4.057, 4.627, -7.844], [-6.055, 1.107, -7.82], [-7.979, -2.273, -7.827], [-10.012, 1.064, -7.79], [-1.983, 8.13, -7.762], [-6.062, 8.239, -7.739], [-7.994, 4.599, -7.727], [-8.027, -2.317, -5.325], [-10.033, 1.158, -5.325], [-6.02, 8.11, -5.325], [-6.02, 1.158, -5.325], [-8.027, 4.634, -5.325], [-2.007, 8.11, -5.325], [-2.007, 1.158, -5.325], [-4.013, 4.634, -5.325], [-6.02, -1.158, -4.506], [-8.027, 2.317, -4.506], [-4.013, 9.268, -4.506], [-4.013, 2.317, -4.506], [-6.02, 5.793, -4.506], [-10.033, 5.793, -4.506], [-10.033, -1.158, -4.506], [-2.007, 5.793, -4.506], [-6.02, -1.158, -2.048], [-8.027, 2.317, -2.048], [-4.013, 9.268, -2.048], [-4.013, 2.317, -2.048], [-6.02, 5.793, -2.048], [-10.033, 5.793, -2.048], [-10.033, -1.158, -2.048], [-2.007, 5.793, -2.048], [-4.013, 0.0, -1.229], [-6.02, 3.476, -1.229], [-2.007, 10.427, -1.229], [-2.007, 3.476, -1.229], [-4.013, 6.951, -1.229], [-8.027, 6.951, -1.229], [-8.027, 0.0, -1.229], [-10.033, 3.476, -1.229], [-4.013, 0.0, 1.229], [-6.02, 3.476, 1.229], [-2.007, 10.427, 1.229], [-2.007, 3.476, 1.229], [-4.013, 6.951, 1.229], [-8.027, 6.951, 1.229], [-8.027, 0.0, 1.229], [-10.033, 3.476, 1.229], [-2.007, 1.158, 2.048], [-4.013, 4.634, 2.048], [-8.027, -2.317, 2.048], [-10.033, 1.158, 2.048], [-2.007, 8.11, 2.048], [-6.02, 8.11, 2.048], [-6.02, 1.158, 2.048], [-8.027, 4.634, 2.048], [-2.007, 1.158, 4.506], [-4.013, 4.634, 4.506], [-8.027, -2.317, 4.506], [-10.033, 1.158, 4.506], [-2.007, 8.11, 4.506], [-6.02, 8.11, 4.506], [-6.02, 1.158, 4.506], [-8.027, 4.634, 4.506], [-10.033, -1.158, 5.325], [-2.007, 5.793, 5.325], [-6.02, -1.158, 5.325], [-8.027, 2.317, 5.325], [-10.033, 5.793, 5.325], [-4.013, 9.268, 5.325], [-4.013, 2.317, 5.325], [-6.02, 5.793, 5.325], [-10.027, 5.805, 7.759], [-2.056, 5.735, 7.77], [-4.054, 2.285, 7.774], [-4.088, 9.317, 7.788], [-9.915, -1.045, 7.761], [-8.063, 2.259, 7.782], [-5.896, -1.151, 7.798], [-6.068, 5.719, 7.847], [-10.038, -3.371, 8.433], [-10.081, 3.469, 8.698], [-4.044, 6.96, 8.733], [-2.064, 3.347, 8.748], [-8.105, 7.015, 8.819], [-6.071, 3.248, 8.859], [-4.034, 0.107, 8.946], [-7.732, -0.002, 8.924], [-9.983, 1.033, 9.923], [-2.055, 8.343, 10.032], [-4.098, 4.587, 10.163], [-8.02, 4.642, 10.189], [-6.049, 8.089, 10.303], [-1.725, 1.073, 10.47], [-8.258, -2.444, 10.526], [-5.956, 1.166, 10.848], [-10.113, 3.409, 11.059], [-1.963, 3.472, 11.153], [-4.018, 6.936, 11.21], [-3.986, 0.028, 11.375], [-6.067, 3.402, 11.306], [-8.144, 6.894, 11.453], [-7.954, 0.017, 11.288], [-2.032, 5.773, 11.681], [-10.097, 5.553, 11.846], [-6.051, 5.834, 11.897], [-5.935, -1.194, 11.973], [-4.005, 9.216, 11.903], [-8.18, 2.323, 11.932], [-3.861, 2.384, 12.071], [-9.965, -1.113, 12.151], [-10.024, -3.477, 12.291], [-10.16, 1.186, 12.356], [-2.099, 7.941, 12.567], [-4.099, 4.875, 13.351], [-7.9, 4.554, 13.401], [-7.792, 7.313, 13.981], [-4.977, -0.57, 14.114], [-2.524, 0.627, 13.957], [-6.199, 1.892, 13.936], [-10.734, 3.159, 14.109], [-5.068, 7.896, 14.04], [-8.796, 1.294, 14.198], [-7.683, -0.97, 14.064], [-1.44, 3.533, 14.227], [-10.434, 6.362, 14.384], [-2.884, 9.202, 14.317], [-10.044, -2.077, 14.369], [-3.836, 2.711, 14.459], [-6.107, 5.56, 14.651], [-7.744, -2.546, 16.358], [-1.94, 2.196, 16.395], [-2.731, -0.892, 16.32], [-6.899, 0.45, 16.257], [-1.102, 5.246, 16.341], [-6.073, 3.597, 16.208], [-10.419, 4.766, 16.368], [-5.371, 6.544, 16.52], [-9.43, -0.353, 16.436], [-3.65, 4.404, 16.421], [-4.418, 1.272, 16.406], [-8.514, 2.657, 16.285], [-2.902, 7.436, 16.302], [-7.976, 5.694, 16.442], [-0.318, 0.067, 16.521], [-5.188, -1.716, 16.367], [-9.827, -1.912, 18.562], [-4.034, 2.868, 18.579], [-4.814, -0.167, 18.552], [-9.01, 1.162, 18.517], [-3.28, 5.924, 18.546], [-8.29, 4.175, 18.567], [-2.54, 8.896, 18.563], [-7.574, 7.198, 18.567], [-1.55, 3.751, 18.537], [-5.8, 5.022, 18.572], [-6.52, 1.997, 18.532], [-10.768, 3.277, 18.495], [-5.036, 8.084, 18.555], [-10.083, 6.326, 18.558], [-2.352, 0.71, 18.601], [-7.283, -1.058, 18.511], [-1.916, 2.213, 20.72], [-6.154, 3.526, 20.77], [-6.924, 0.488, 20.714], [-1.122, 5.253, 20.719], [-5.447, 6.563, 20.73], [-10.427, 4.801, 20.795], [-2.674, -0.804, 20.733], [-7.675, -2.594, 20.746], [-3.663, 4.408, 20.745], [-7.947, 5.706, 20.753], [-8.65, 2.66, 20.711], [-2.893, 7.418, 20.704], [-5.177, -1.643, 20.684], [-0.159, 0.039, 20.687], [-4.423, 1.377, 20.788], [-9.427, -0.405, 20.595]]}, "structure_relaxed_in_r2scan": {"lattice_angstrom": [[-2.007, 10.427, 0.0], [-10.033, -3.476, 0.0], [5.182, -0.076, 38.237]], "species": ["Co", "Sc", "Co", "Sc", "Sc", "Sc", "Co", "Co", "Sc", "Sc", "Sc", "Co", "Sc", "Co", "Co", "Co", "Ge", "Ge", "Ge", "Sc", "Co", "Sc", "Co", "Sc", "Sc", "Co", "Sc", "Ge", "Ge", "Sc", "Co", "Sc", "Ge", "Ge", "Ge", "Ge", "Ge", "Sc", "Ge", "Ge", "Ge", "Sc", "Ge", "Ge", "Ge", "Ge", "Ge", "Ge", "Ge", "Ge", "Ge", "Ge", "Ge", "Ge", "Ge", "Ge", "Ge", "Ge", "Ge", "Ge", "Ge", "Ge", "Ge", "Ge", "Ge", "Ge", "Ge", "Ge", "Ge", "Ge", "Ge", "Ge", "Ge", "Ge", "Ge", "Ge", "Ge", "Ge", "Ge", "Ge", "Ge", "Ge", "Ge", "Ge", "Ge", "Ge", "Ge", "Ge", "Ge", "Ge", "Ge", "Ge", "Ge", "Ge", "Ge", "Ge", "Ge", "Ge", "Ge", "Ge", "Ge", "Ge", "Ge", "Ge", "Ge", "Ge", "Ge", "Ge", "Ge", "Ge", "Ge", "Ge", "Ge", "Ge", "Ge", "Ge", "Ge", "Ge", "Ge", "Ge", "Ge", "Ge", "Ge", "Ge", "Ge", "Ge", "Ge", "Ge", "Ge", "Ge", "Ge", "Ge", "Ge", "Ge", "Ge", "Ge", "Ge", "Ge", "Sc", "Sc", "Sc", "Sc", "Sc", "Sc", "Sc", "Ge", "Co", "Co", "Co", "Co", "Co", "Co", "Co", "Ge", "Ge", "Ge", "Ge", "Ge", "Ge", "Ge", "Ge", "Co", "Co", "Co", "Sc", "Sc", "Ge", "Co", "Sc", "Sc", "Sc", "Sc", "Co", "Sc", "Sc", "Sc", "Co", "Co", "Co", "Co", "Co", "Co", "Co", "Co", "Co", "Co", "Co", "Co", "Sc", "Sc", "Sc", "Sc", "Sc", "Sc", "Sc", "Sc", "Co", "Co", "Co", "Co", "Co", "Co", "Co", "Co", "Sc", "Sc", "Sc", "Sc", "Sc", "Sc", "Sc", "Sc", "Co", "Co", "Co", "Co", "Co", "Co", "Co", "Co", "Sc", "Sc", "Sc", "Sc", "Sc", "Sc", "Sc", "Sc"], "cartesian_positions_angstrom": [[-4.206, 4.536, -15.486], [-6.697, 3.768, -15.418], [-0.773, 0.451, -15.411], [-2.535, 2.489, -15.452], [-7.52, 0.688, -15.328], [-8.311, -2.305, -15.396], [-5.742, -1.357, -15.439], [-5.049, 1.622, -15.455], [-10.972, 5.111, -15.314], [-1.69, 5.518, -15.307], [-5.991, 6.781, -15.249], [-8.497, 6.056, -15.347], [-3.295, -0.562, -15.239], [-9.196, 2.946, -15.261], [-10.069, -0.152, -15.228], [-3.461, 7.524, -15.2], [-3.124, 9.375, -13.675], [-3.921, 5.734, -13.549], [-5.386, 0.267, -13.537], [-8.597, 4.584, -13.206], [-7.024, 2.222, -13.264], [-8.131, 7.922, -13.209], [-10.995, 6.85, -13.196], [-4.644, 2.978, -13.161], [-9.526, 1.392, -13.109], [-2.207, 4.12, -13.151], [-0.962, 1.737, -12.999], [-8.406, -1.136, -12.849], [-5.573, 7.565, -12.367], [-1.739, 7.244, -12.497], [-6.127, 5.286, -12.527], [-3.292, -0.226, -11.595], [-10.031, 5.94, -11.349], [-6.781, 3.466, -11.214], [-2.922, 2.561, -11.172], [-1.305, 4.74, -11.077], [-2.386, 10.178, -11.003], [-6.854, 0.534, -11.259], [-7.524, 6.451, -10.954], [-9.466, 3.28, -10.863], [-3.693, 7.951, -10.749], [-4.1, 5.121, -10.78], [-4.091, -0.028, -8.884], [-8.027, -0.026, -8.812], [-2.03, 3.433, -8.818], [-6.1, 3.384, -8.725], [-10.041, -3.437, -8.544], [-4.05, 7.069, -8.469], [-7.959, 6.852, -8.555], [-10.006, 3.408, -8.493], [-2.12, 1.119, -7.817], [-4.033, 4.612, -7.858], [-6.036, 1.078, -7.805], [-7.979, -2.291, -7.835], [-10.008, 1.051, -7.8], [-1.964, 8.132, -7.753], [-6.075, 8.196, -7.749], [-8.001, 4.569, -7.724], [-8.027, -2.317, -5.325], [-10.033, 1.158, -5.325], [-6.02, 8.11, -5.325], [-6.02, 1.158, -5.325], [-8.027, 4.634, -5.325], [-2.007, 8.11, -5.325], [-2.007, 1.158, -5.325], [-4.013, 4.634, -5.325], [-6.02, -1.158, -4.506], [-8.027, 2.317, -4.506], [-4.013, 9.268, -4.506], [-4.013, 2.317, -4.506], [-6.02, 5.793, -4.506], [-10.033, 5.793, -4.506], [-10.033, -1.158, -4.506], [-2.007, 5.793, -4.506], [-6.02, -1.158, -2.048], [-8.027, 2.317, -2.048], [-4.013, 9.268, -2.048], [-4.013, 2.317, -2.048], [-6.02, 5.793, -2.048], [-10.033, 5.793, -2.048], [-10.033, -1.158, -2.048], [-2.007, 5.793, -2.048], [-4.013, 0.0, -1.229], [-6.02, 3.476, -1.229], [-2.007, 10.427, -1.229], [-2.007, 3.476, -1.229], [-4.013, 6.951, -1.229], [-8.027, 6.951, -1.229], [-8.027, 0.0, -1.229], [-10.033, 3.476, -1.229], [-4.013, 0.0, 1.229], [-6.02, 3.476, 1.229], [-2.007, 10.427, 1.229], [-2.007, 3.476, 1.229], [-4.013, 6.951, 1.229], [-8.027, 6.951, 1.229], [-8.027, 0.0, 1.229], [-10.033, 3.476, 1.229], [-2.007, 1.158, 2.048], [-4.013, 4.634, 2.048], [-8.027, -2.317, 2.048], [-10.033, 1.158, 2.048], [-2.007, 8.11, 2.048], [-6.02, 8.11, 2.048], [-6.02, 1.158, 2.048], [-8.027, 4.634, 2.048], [-2.007, 1.158, 4.506], [-4.013, 4.634, 4.506], [-8.027, -2.317, 4.506], [-10.033, 1.158, 4.506], [-2.007, 8.11, 4.506], [-6.02, 8.11, 4.506], [-6.02, 1.158, 4.506], [-8.027, 4.634, 4.506], [-10.033, -1.158, 5.325], [-2.007, 5.793, 5.325], [-6.02, -1.158, 5.325], [-8.027, 2.317, 5.325], [-10.033, 5.793, 5.325], [-4.013, 9.268, 5.325], [-4.013, 2.317, 5.325], [-6.02, 5.793, 5.325], [-10.024, 5.856, 7.749], [-2.063, 5.762, 7.761], [-4.054, 2.273, 7.777], [-4.027, 9.342, 7.776], [-9.899, -0.976, 7.76], [-8.081, 2.287, 7.794], [-5.884, -1.13, 7.825], [-6.046, 5.717, 7.855], [-10.012, -3.302, 8.435], [-10.092, 3.517, 8.686], [-4.031, 7.005, 8.717], [-2.075, 3.385, 8.704], [-8.081, 7.032, 8.809], [-6.06, 3.097, 8.954], [-3.973, 0.093, 8.953], [-7.508, 0.165, 9.107], [-9.929, 1.026, 9.867], [-2.041, 8.439, 10.053], [-4.141, 4.62, 10.137], [-7.94, 4.663, 10.184], [-6.036, 8.107, 10.349], [-1.713, 1.121, 10.463], [-8.228, -2.349, 10.535], [-5.908, 1.204, 10.811], [-10.087, 3.467, 11.02], [-1.939, 3.523, 11.103], [-3.993, 6.988, 11.17], [-3.947, 0.055, 11.398], [-6.061, 3.447, 11.381], [-8.108, 6.937, 11.47], [-7.949, 0.086, 11.483], [-2.018, 5.848, 11.559], [-10.029, 5.6, 11.836], [-6.009, 5.876, 11.948], [-5.903, -1.133, 12.012], [-3.954, 9.258, 11.94], [-8.212, 2.353, 11.899], [-3.795, 2.394, 12.064], [-9.955, -1.08, 12.18], [-9.979, -3.425, 12.288], [-10.217, 1.218, 12.295], [-2.0, 7.982, 12.52], [-3.992, 4.881, 13.282], [-7.821, 4.479, 13.424], [-7.729, 7.272, 13.945], [-4.908, -0.596, 14.149], [-2.513, 0.619, 14.001], [-6.207, 1.695, 13.794], [-10.75, 3.154, 14.065], [-5.027, 7.909, 14.044], [-8.797, 1.157, 14.132], [-7.651, -1.08, 14.072], [-1.433, 3.524, 14.254], [-10.394, 6.328, 14.376], [-2.815, 9.14, 14.315], [-10.026, -2.104, 14.371], [-3.888, 2.712, 14.431], [-6.039, 5.616, 14.609], [-7.788, -2.597, 16.39], [-1.957, 2.156, 16.383], [-2.738, -0.934, 16.322], [-6.927, 0.391, 16.247], [-1.097, 5.208, 16.323], [-6.116, 3.511, 16.196], [-10.479, 4.763, 16.364], [-5.39, 6.543, 16.52], [-9.435, -0.411, 16.422], [-3.715, 4.368, 16.364], [-4.454, 1.235, 16.375], [-8.549, 2.593, 16.241], [-2.915, 7.374, 16.315], [-7.967, 5.633, 16.414], [-0.319, 0.019, 16.507], [-5.221, -1.77, 16.366], [-9.849, -1.947, 18.55], [-4.052, 2.825, 18.55], [-4.832, -0.22, 18.534], [-9.046, 1.13, 18.5], [-3.299, 5.893, 18.537], [-8.307, 4.135, 18.533], [-2.563, 8.861, 18.552], [-7.581, 7.153, 18.562], [-1.578, 3.718, 18.51], [-5.814, 4.992, 18.567], [-6.547, 1.972, 18.503], [-10.79, 3.253, 18.495], [-5.061, 8.057, 18.558], [-10.086, 6.291, 18.558], [-2.369, 0.675, 18.577], [-7.309, -1.084, 18.52], [-1.938, 2.18, 20.717], [-6.176, 3.486, 20.744], [-6.954, 0.456, 20.699], [-1.147, 5.239, 20.718], [-5.461, 6.522, 20.724], [-10.458, 4.771, 20.777], [-2.697, -0.848, 20.716], [-7.71, -2.619, 20.729], [-3.681, 4.362, 20.728], [-7.973, 5.659, 20.763], [-8.686, 2.626, 20.703], [-2.911, 7.38, 20.71], [-5.204, -1.698, 20.682], [-0.183, -0.004, 20.675], [-4.456, 1.328, 20.756], [-9.467, -0.429, 20.608]]}}, {"contact_face": "(210)", "contact_strains_percent": [-0.9, -4.1], "area_angstrom2": 83.7, "formula": "Co33Ge83Sc38", "electron_barrier_eV": 0.25, "hole_barrier_eV": 0.41, "interface_energy_J_per_m2": -0.07, "depth_of_the_deepest_atom_whose_bonding_differs_from_the_bulks_angstrom": 4.1, "k_mesh": [4, 2, 1], "largest_force_eV_per_angstrom": 0.109, "relaxation_settled": true, "thickest_mixed_layer_angstrom": 2.1, "contact_atoms": 71, "contact_atoms_over_3.6_angstrom_from_the_semiconductors": 31, "structure_from_the_learned_potential": {"lattice_angstrom": [[0.0, 6.951, 0.0], [-12.04, 0.0, 0.0], [-3.626, -2.354, 35.391]], "species": ["Sc", "Sc", "Sc", "Sc", "Co", "Co", "Co", "Co", "Sc", "Sc", "Sc", "Sc", "Co", "Co", "Co", "Co", "Ge", "Ge", "Sc", "Sc", "Ge", "Ge", "Ge", "Sc", "Sc", "Sc", "Ge", "Ge", "Ge", "Ge", "Ge", "Ge", "Ge", "Ge", "Ge", "Ge", "Ge", "Ge", "Ge", "Ge", "Ge", "Ge", "Ge", "Ge", "Ge", "Ge", "Ge", "Ge", "Ge", "Ge", "Ge", "Ge", "Ge", "Ge", "Ge", "Ge", "Ge", "Ge", "Ge", "Ge", "Ge", "Ge", "Ge", "Ge", "Ge", "Ge", "Ge", "Ge", "Ge", "Ge", "Ge", "Ge", "Ge", "Ge", "Ge", "Ge", "Ge", "Ge", "Ge", "Ge", "Ge", "Ge", "Ge", "Ge", "Ge", "Ge", "Ge", "Ge", "Ge", "Ge", "Ge", "Ge", "Ge", "Ge", "Ge", "Ge", "Ge", "Ge", "Sc", "Sc", "Sc", "Sc", "Ge", "Ge", "Ge", "Co", "Sc", "Ge", "Ge", "Ge", "Co", "Co", "Co", "Co", "Sc", "Sc", "Sc", "Sc", "Co", "Co", "Co", "Co", "Sc", "Sc", "Sc", "Sc", "Co", "Co", "Co", "Co", "Sc", "Sc", "Sc", "Sc", "Co", "Co", "Co", "Co", "Sc", "Sc", "Sc", "Sc", "Co", "Co", "Co", "Co", "Sc", "Sc", "Sc", "Sc", "Co", "Co", "Co", "Co"], "cartesian_positions_angstrom": [[-3.485, 1.488, -14.864], [-9.499, 1.353, -14.904], [-6.501, 1.379, -14.862], [-0.478, 1.355, -14.803], [-11.045, 6.233, -14.152], [-1.973, 6.283, -14.078], [-5.007, 6.301, -14.053], [-7.945, 6.234, -14.102], [-6.51, 4.216, -13.518], [-0.488, 4.147, -13.49], [-9.54, 4.087, -13.452], [-3.496, 4.238, -13.167], [-8.002, 1.933, -12.747], [-5.026, 1.983, -12.698], [-10.929, 1.81, -12.725], [-2.049, 1.957, -12.638], [-9.497, 6.791, -12.458], [-3.469, 0.086, -12.403], [-6.438, 0.055, -11.843], [-0.427, 6.868, -11.791], [-11.083, 3.582, -11.142], [-6.517, 3.002, -11.092], [-1.577, 3.724, -11.019], [-8.582, 4.858, -10.532], [-9.291, 1.578, -10.533], [-3.77, 2.067, -10.471], [-12.0, 6.931, -8.916], [-3.99, 6.855, -8.837], [-7.846, 6.929, -8.773], [-6.057, 3.368, -8.631], [-10.151, 3.442, -8.594], [-1.957, 3.448, -8.568], [-1.948, 1.056, -7.828], [-4.022, 4.605, -7.829], [-10.021, 1.041, -7.794], [-8.029, 4.625, -7.758], [-5.908, 1.064, -7.744], [-0.02, 4.729, -7.763], [-6.02, 1.158, -5.325], [-8.027, 4.634, -5.325], [-2.007, 1.158, -5.325], [-4.013, 4.634, -5.325], [-10.033, 1.158, -5.325], [0.0, 4.634, -5.325], [-4.013, 2.317, -4.506], [-6.02, 5.793, -4.506], [0.0, 2.317, -4.506], [-2.007, 5.793, -4.506], [-8.027, 2.317, -4.506], [-10.033, 5.793, -4.506], [-4.013, 2.317, -2.048], [-6.02, 5.793, -2.048], [0.0, 2.317, -2.048], [-2.007, 5.793, -2.048], [-8.027, 2.317, -2.048], [-10.033, 5.793, -2.048], [-2.007, 3.476, -1.229], [-4.013, 6.951, -1.229], [-10.033, 3.476, -1.229], [0.0, 6.951, -1.229], [-6.02, 3.476, -1.229], [-8.027, 6.951, -1.229], [-2.007, 3.476, 1.229], [-4.013, 6.951, 1.229], [-10.033, 3.476, 1.229], [0.0, 6.951, 1.229], [-6.02, 3.476, 1.229], [-8.027, 6.951, 1.229], [0.0, 4.634, 2.048], [-2.007, 1.158, 2.048], [-8.027, 4.634, 2.048], [-10.033, 1.158, 2.048], [-4.013, 4.634, 2.048], [-6.02, 1.158, 2.048], [0.0, 4.634, 4.506], [-2.007, 1.158, 4.506], [-8.027, 4.634, 4.506], [-10.033, 1.158, 4.506], [-4.013, 4.634, 4.506], [-6.02, 1.158, 4.506], [-10.033, 5.793, 5.325], [0.0, 2.317, 5.325], [-6.02, 5.793, 5.325], [-8.027, 2.317, 5.325], [-2.007, 5.793, 5.325], [-4.013, 2.317, 5.325], [-1.942, 5.746, 7.757], [-5.968, 5.745, 7.759], [-4.041, 2.423, 7.791], [-8.037, 2.33, 7.773], [-9.955, 5.822, 7.798], [-0.133, 2.41, 7.858], [-3.889, 6.974, 8.538], [-11.995, 0.036, 8.606], [-7.892, 0.018, 8.698], [-10.041, 3.494, 8.65], [-6.142, 3.445, 8.86], [-2.202, 3.637, 9.075], [-9.696, 1.397, 10.494], [-4.358, 1.815, 10.548], [-4.993, 5.4, 10.527], [-11.808, 4.224, 10.631], [-2.518, 6.662, 11.18], [0.103, 6.903, 11.102], [-7.067, 0.3, 11.181], [-2.647, 4.258, 11.354], [-7.117, 3.288, 11.958], [-9.862, 3.408, 12.484], [-1.143, 2.983, 12.554], [-4.395, 3.434, 12.616], [-11.326, 1.612, 12.616], [-2.936, 1.5, 12.777], [-8.516, 1.373, 12.781], [-5.644, 1.349, 12.859], [-10.079, 6.146, 13.235], [-1.068, 5.865, 13.409], [-4.074, 6.122, 13.518], [-7.086, 6.034, 13.645], [-11.564, 3.925, 14.116], [-2.636, 3.892, 14.198], [-8.544, 3.99, 14.273], [-5.705, 4.0, 14.366], [-7.119, 1.893, 14.994], [-10.103, 1.838, 14.952], [-4.134, 1.856, 15.028], [-1.085, 1.728, 14.948], [-11.609, 6.642, 15.495], [-8.634, 6.708, 15.581], [-5.609, 6.709, 15.662], [-2.585, 6.645, 15.576], [-10.123, 4.661, 16.267], [-7.13, 4.652, 16.474], [-4.103, 4.654, 16.369], [-1.081, 4.583, 16.309], [-11.632, 2.499, 17.009], [-8.621, 2.548, 17.068], [-5.627, 2.553, 17.094], [-2.578, 2.506, 17.028], [-10.127, 0.437, 17.734], [-7.121, 0.499, 17.765], [-4.102, 0.439, 17.788], [-1.087, 0.401, 17.714], [-11.62, 5.296, 18.404], [-8.634, 5.34, 18.459], [-5.605, 5.342, 18.476], [-2.592, 5.297, 18.432], [-10.119, 3.236, 19.081], [-7.117, 3.232, 19.25], [-4.11, 3.227, 19.116], [-1.089, 3.185, 19.113], [-11.636, 1.134, 19.847], [-8.608, 1.182, 19.924], [-5.626, 1.183, 19.936], [-2.589, 1.132, 19.861]]}, "structure_relaxed_in_r2scan": {"lattice_angstrom": [[0.0, 6.951, 0.0], [-12.04, 0.0, 0.0], [-3.611, -2.428, 35.383]], "species": ["Sc", "Sc", "Sc", "Sc", "Co", "Co", "Co", "Co", "Sc", "Sc", "Sc", "Sc", "Co", "Co", "Co", "Co", "Ge", "Ge", "Sc", "Sc", "Ge", "Ge", "Ge", "Sc", "Sc", "Sc", "Ge", "Ge", "Ge", "Ge", "Ge", "Ge", "Ge", "Ge", "Ge", "Ge", "Ge", "Ge", "Ge", "Ge", "Ge", "Ge", "Ge", "Ge", "Ge", "Ge", "Ge", "Ge", "Ge", "Ge", "Ge", "Ge", "Ge", "Ge", "Ge", "Ge", "Ge", "Ge", "Ge", "Ge", "Ge", "Ge", "Ge", "Ge", "Ge", "Ge", "Ge", "Ge", "Ge", "Ge", "Ge", "Ge", "Ge", "Ge", "Ge", "Ge", "Ge", "Ge", "Ge", "Ge", "Ge", "Ge", "Ge", "Ge", "Ge", "Ge", "Ge", "Ge", "Ge", "Ge", "Ge", "Ge", "Ge", "Ge", "Ge", "Ge", "Ge", "Ge", "Sc", "Sc", "Sc", "Sc", "Ge", "Ge", "Ge", "Co", "Sc", "Ge", "Ge", "Ge", "Co", "Co", "Co", "Co", "Sc", "Sc", "Sc", "Sc", "Co", "Co", "Co", "Co", "Sc", "Sc", "Sc", "Sc", "Co", "Co", "Co", "Co", "Sc", "Sc", "Sc", "Sc", "Co", "Co", "Co", "Co", "Sc", "Sc", "Sc", "Sc", "Co", "Co", "Co", "Co", "Sc", "Sc", "Sc", "Sc", "Co", "Co", "Co", "Co"], "cartesian_positions_angstrom": [[-3.494, 1.513, -14.851], [-9.517, 1.39, -14.895], [-6.516, 1.421, -14.841], [-0.491, 1.392, -14.833], [-11.062, 6.254, -14.17], [-1.982, 6.313, -14.108], [-5.006, 6.326, -14.079], [-7.965, 6.248, -14.123], [-6.511, 4.254, -13.494], [-0.496, 4.172, -13.531], [-9.555, 4.119, -13.466], [-3.489, 4.254, -13.192], [-8.02, 1.941, -12.714], [-5.029, 2.014, -12.711], [-10.978, 1.819, -12.733], [-2.0, 1.937, -12.659], [-9.514, 6.808, -12.452], [-3.481, 0.092, -12.391], [-6.433, 0.08, -11.833], [-0.45, 6.903, -11.825], [-11.061, 3.575, -11.146], [-6.504, 3.033, -11.103], [-1.538, 3.701, -11.036], [-8.574, 4.846, -10.56], [-9.267, 1.526, -10.507], [-3.769, 2.048, -10.466], [-12.022, 6.936, -8.932], [-4.005, 6.866, -8.822], [-7.86, 6.912, -8.721], [-6.054, 3.355, -8.654], [-10.124, 3.43, -8.593], [-1.947, 3.442, -8.574], [-1.954, 1.049, -7.821], [-4.028, 4.608, -7.848], [-10.038, 1.023, -7.781], [-8.02, 4.614, -7.755], [-5.92, 1.064, -7.733], [-0.009, 4.723, -7.772], [-6.02, 1.158, -5.325], [-8.027, 4.634, -5.325], [-2.007, 1.158, -5.325], [-4.013, 4.634, -5.325], [-10.033, 1.158, -5.325], [0.0, 4.634, -5.325], [-4.013, 2.317, -4.506], [-6.02, 5.793, -4.506], [0.0, 2.317, -4.506], [-2.007, 5.793, -4.506], [-8.027, 2.317, -4.506], [-10.033, 5.793, -4.506], [-4.013, 2.317, -2.048], [-6.02, 5.793, -2.048], [0.0, 2.317, -2.048], [-2.007, 5.793, -2.048], [-8.027, 2.317, -2.048], [-10.033, 5.793, -2.048], [-2.007, 3.476, -1.229], [-4.013, 6.951, -1.229], [-10.033, 3.476, -1.229], [0.0, 6.951, -1.229], [-6.02, 3.476, -1.229], [-8.027, 6.951, -1.229], [-2.007, 3.476, 1.229], [-4.013, 6.951, 1.229], [-10.033, 3.476, 1.229], [0.0, 6.951, 1.229], [-6.02, 3.476, 1.229], [-8.027, 6.951, 1.229], [0.0, 4.634, 2.048], [-2.007, 1.158, 2.048], [-8.027, 4.634, 2.048], [-10.033, 1.158, 2.048], [-4.013, 4.634, 2.048], [-6.02, 1.158, 2.048], [0.0, 4.634, 4.506], [-2.007, 1.158, 4.506], [-8.027, 4.634, 4.506], [-10.033, 1.158, 4.506], [-4.013, 4.634, 4.506], [-6.02, 1.158, 4.506], [-10.033, 5.793, 5.325], [0.0, 2.317, 5.325], [-6.02, 5.793, 5.325], [-8.027, 2.317, 5.325], [-2.007, 5.793, 5.325], [-4.013, 2.317, 5.325], [-1.973, 5.761, 7.767], [-6.004, 5.738, 7.761], [-4.048, 2.432, 7.786], [-8.047, 2.305, 7.764], [-9.983, 5.809, 7.808], [-0.138, 2.426, 7.846], [-3.943, 6.984, 8.514], [-12.016, 0.05, 8.608], [-7.929, 0.002, 8.729], [-10.043, 3.468, 8.605], [-6.153, 3.428, 8.84], [-2.181, 3.639, 9.076], [-9.687, 1.444, 10.536], [-4.348, 1.84, 10.565], [-5.034, 5.442, 10.524], [-11.664, 4.226, 10.678], [-2.507, 6.653, 11.213], [0.073, 6.931, 11.107], [-7.072, 0.302, 11.188], [-2.658, 4.267, 11.344], [-7.1, 3.28, 11.937], [-9.818, 3.436, 12.48], [-1.134, 2.974, 12.494], [-4.407, 3.46, 12.613], [-11.304, 1.641, 12.598], [-2.93, 1.524, 12.758], [-8.498, 1.361, 12.821], [-5.642, 1.351, 12.871], [-10.067, 6.135, 13.243], [-1.048, 5.848, 13.422], [-4.064, 6.136, 13.523], [-7.088, 6.029, 13.621], [-11.562, 3.919, 14.134], [-2.628, 3.89, 14.189], [-8.526, 3.994, 14.307], [-5.707, 4.024, 14.378], [-7.11, 1.892, 14.992], [-10.093, 1.838, 14.936], [-4.128, 1.862, 15.009], [-1.073, 1.736, 14.901], [-11.597, 6.652, 15.513], [-8.617, 6.714, 15.589], [-5.607, 6.719, 15.642], [-2.579, 6.658, 15.583], [-10.113, 4.652, 16.277], [-7.124, 4.655, 16.459], [-4.099, 4.654, 16.358], [-1.072, 4.573, 16.305], [-11.62, 2.504, 16.998], [-8.618, 2.543, 17.069], [-5.619, 2.553, 17.08], [-2.58, 2.511, 17.008], [-10.117, 0.429, 17.737], [-7.118, 0.478, 17.762], [-4.1, 0.429, 17.766], [-1.078, 0.399, 17.691], [-11.618, 5.276, 18.416], [-8.628, 5.316, 18.468], [-5.605, 5.32, 18.469], [-2.58, 5.276, 18.424], [-10.116, 3.208, 19.092], [-7.117, 3.208, 19.226], [-4.107, 3.199, 19.096], [-1.082, 3.158, 19.104], [-11.627, 1.097, 19.86], [-8.608, 1.133, 19.928], [-5.62, 1.14, 19.916], [-2.587, 1.097, 19.837]]}}, {"contact_face": "(210)", "contact_strains_percent": [-0.9, -4.1], "area_angstrom2": 83.7, "formula": "Co32Ge84Sc38", "electron_barrier_eV": 0.21, "hole_barrier_eV": 0.44, "interface_energy_J_per_m2": 0.04, "rough_electron_barriers_at_the_semiconductors_upper_and_lower_faces_from_the_field_in_its_middle_eV": [0.37, 0.06], "depth_of_the_deepest_atom_whose_bonding_differs_from_the_bulks_angstrom": 4.2, "k_mesh": [4, 2, 1], "largest_force_eV_per_angstrom": 0.106, "relaxation_settled": true, "thickest_mixed_layer_angstrom": 2.1, "contact_atoms": 70, "contact_atoms_over_3.6_angstrom_from_the_semiconductors": 31, "structure_from_the_learned_potential": {"lattice_angstrom": [[0.0, 6.951, 0.0], [-12.04, 0.0, 0.0], [-2.93, 2.729, 35.559]], "species": ["Sc", "Sc", "Sc", "Sc", "Co", "Co", "Co", "Co", "Sc", "Sc", "Sc", "Sc", "Co", "Co", "Ge", "Ge", "Ge", "Co", "Co", "Sc", "Ge", "Ge", "Sc", "Sc", "Sc", "Sc", "Sc", "Ge", "Ge", "Ge", "Ge", "Ge", "Ge", "Ge", "Ge", "Ge", "Ge", "Ge", "Ge", "Ge", "Ge", "Ge", "Ge", "Ge", "Ge", "Ge", "Ge", "Ge", "Ge", "Ge", "Ge", "Ge", "Ge", "Ge", "Ge", "Ge", "Ge", "Ge", "Ge", "Ge", "Ge", "Ge", "Ge", "Ge", "Ge", "Ge", "Ge", "Ge", "Ge", "Ge", "Ge", "Ge", "Ge", "Ge", "Ge", "Ge", "Ge", "Ge", "Ge", "Ge", "Ge", "Ge", "Ge", "Ge", "Ge", "Ge", "Ge", "Ge", "Ge", "Ge", "Ge", "Ge", "Ge", "Ge", "Ge", "Ge", "Ge", "Ge", "Ge", "Sc", "Sc", "Ge", "Ge", "Ge", "Ge", "Ge", "Sc", "Sc", "Ge", "Ge", "Co", "Co", "Co", "Co", "Sc", "Sc", "Sc", "Sc", "Co", "Co", "Co", "Co", "Sc", "Sc", "Sc", "Sc", "Co", "Co", "Co", "Co", "Sc", "Sc", "Sc", "Sc", "Co", "Co", "Co", "Co", "Sc", "Sc", "Sc", "Sc", "Co", "Co", "Co", "Co", "Sc", "Sc", "Sc", "Sc", "Co", "Co", "Co", "Co"], "cartesian_positions_angstrom": [[-6.748, 5.249, -15.096], [-9.729, 5.305, -15.097], [-0.715, 5.252, -14.993], [-3.721, 5.264, -14.913], [-5.229, 0.516, -14.445], [-11.152, 0.431, -14.417], [-8.236, 0.307, -14.359], [-2.173, 0.455, -14.103], [-9.763, 2.49, -13.878], [-6.912, 2.198, -13.595], [-3.741, 2.494, -13.405], [-0.617, 2.596, -13.344], [-11.032, 4.858, -12.91], [-8.304, 4.736, -12.944], [-5.719, 4.355, -12.704], [-0.331, 6.795, -12.596], [-3.971, 6.772, -12.562], [-6.488, 6.537, -12.564], [-2.07, 5.192, -12.507], [-9.377, 6.899, -12.092], [-9.748, 3.41, -11.399], [-2.188, 3.238, -11.166], [-5.881, 0.931, -10.7], [-2.123, 0.63, -10.72], [-0.054, 4.833, -10.622], [-7.46, 4.837, -10.606], [-4.172, 4.879, -10.552], [-8.067, 0.041, -8.89], [-12.035, 0.041, -8.818], [-9.958, 3.484, -8.8], [-5.969, 3.439, -8.739], [-1.997, 3.442, -8.651], [-4.038, 0.0, -8.653], [-10.034, 1.17, -7.853], [-11.985, 4.678, -7.789], [-7.984, 4.679, -7.786], [-6.072, 1.155, -7.767], [-1.987, 1.118, -7.754], [-4.011, 4.62, -7.731], [-6.02, 1.158, -5.325], [-8.027, 4.634, -5.325], [-2.007, 1.158, -5.325], [-4.013, 4.634, -5.325], [-10.033, 1.158, -5.325], [0.0, 4.634, -5.325], [-4.013, 2.317, -4.506], [-6.02, 5.793, -4.506], [0.0, 2.317, -4.506], [-2.007, 5.793, -4.506], [-8.027, 2.317, -4.506], [-10.033, 5.793, -4.506], [-4.013, 2.317, -2.048], [-6.02, 5.793, -2.048], [0.0, 2.317, -2.048], [-2.007, 5.793, -2.048], [-8.027, 2.317, -2.048], [-10.033, 5.793, -2.048], [-2.007, 3.476, -1.229], [-4.013, 6.951, -1.229], [-10.033, 3.476, -1.229], [0.0, 6.951, -1.229], [-6.02, 3.476, -1.229], [-8.027, 6.951, -1.229], [-2.007, 3.476, 1.229], [-4.013, 6.951, 1.229], [-10.033, 3.476, 1.229], [0.0, 6.951, 1.229], [-6.02, 3.476, 1.229], [-8.027, 6.951, 1.229], [0.0, 4.634, 2.048], [-2.007, 1.158, 2.048], [-8.027, 4.634, 2.048], [-10.033, 1.158, 2.048], [-4.013, 4.634, 2.048], [-6.02, 1.158, 2.048], [0.0, 4.634, 4.506], [-2.007, 1.158, 4.506], [-8.027, 4.634, 4.506], [-10.033, 1.158, 4.506], [-4.013, 4.634, 4.506], [-6.02, 1.158, 4.506], [-10.033, 5.793, 5.325], [0.0, 2.317, 5.325], [-6.02, 5.793, 5.325], [-8.027, 2.317, 5.325], [-2.007, 5.793, 5.325], [-4.013, 2.317, 5.325], [-5.981, 5.725, 7.745], [-10.08, 5.798, 7.762], [-7.904, 2.39, 7.76], [-0.072, 2.338, 7.799], [-2.033, 5.665, 7.788], [-3.949, 2.368, 7.866], [-10.002, 3.376, 8.563], [-8.029, 0.064, 8.553], [-3.994, 6.937, 8.622], [-0.099, 6.931, 8.643], [-5.935, 3.453, 8.891], [-1.978, 3.473, 8.981], [-6.407, 5.67, 10.539], [-9.923, 5.698, 10.548], [-10.281, 2.211, 10.738], [-8.086, 0.806, 11.03], [-3.89, 6.64, 11.127], [-0.464, 6.504, 11.125], [-2.138, 1.457, 11.426], [-3.822, 3.743, 11.823], [-0.496, 3.702, 11.842], [-6.642, 3.829, 12.561], [-9.658, 3.842, 12.569], [-8.153, 5.737, 12.602], [-2.183, 5.793, 12.595], [-5.157, 5.728, 12.864], [-11.157, 5.722, 12.854], [-6.594, 1.03, 13.351], [-9.659, 1.035, 13.382], [-0.571, 0.974, 13.613], [-3.664, 0.975, 13.668], [-2.141, 3.062, 13.872], [-5.148, 3.093, 14.202], [-8.135, 3.128, 14.236], [-11.155, 3.102, 14.256], [-3.617, 5.089, 14.903], [-0.668, 5.104, 14.882], [-9.648, 5.24, 14.984], [-6.639, 5.253, 15.031], [-11.145, 0.329, 15.576], [-2.14, 0.295, 15.626], [-5.162, 0.33, 15.624], [-8.137, 0.391, 15.535], [-0.661, 2.407, 16.297], [-3.64, 2.421, 16.39], [-6.634, 2.393, 16.356], [-9.657, 2.392, 16.319], [-11.168, 4.511, 16.976], [-2.162, 4.513, 17.037], [-5.134, 4.501, 17.05], [-8.136, 4.497, 17.03], [-0.63, 6.586, 17.685], [-3.66, 6.569, 17.744], [-6.651, 6.604, 17.832], [-9.632, 6.596, 17.722], [-11.164, 1.704, 18.357], [-2.156, 1.72, 18.419], [-5.153, 1.704, 18.495], [-8.122, 1.728, 18.47], [-0.624, 3.802, 18.994], [-3.646, 3.844, 19.216], [-6.618, 3.846, 19.177], [-9.657, 3.816, 19.06], [-11.144, 5.879, 19.782], [-2.171, 5.903, 19.845], [-5.146, 5.882, 20.027], [-8.163, 5.879, 19.967]]}, "structure_relaxed_in_r2scan": {"lattice_angstrom": [[0.0, 6.951, 0.0], [-12.04, 0.0, 0.0], [-2.943, 2.772, 35.553]], "species": ["Sc", "Sc", "Sc", "Sc", "Co", "Co", "Co", "Co", "Sc", "Sc", "Sc", "Sc", "Co", "Co", "Ge", "Ge", "Ge", "Co", "Co", "Sc", "Ge", "Ge", "Sc", "Sc", "Sc", "Sc", "Sc", "Ge", "Ge", "Ge", "Ge", "Ge", "Ge", "Ge", "Ge", "Ge", "Ge", "Ge", "Ge", "Ge", "Ge", "Ge", "Ge", "Ge", "Ge", "Ge", "Ge", "Ge", "Ge", "Ge", "Ge", "Ge", "Ge", "Ge", "Ge", "Ge", "Ge", "Ge", "Ge", "Ge", "Ge", "Ge", "Ge", "Ge", "Ge", "Ge", "Ge", "Ge", "Ge", "Ge", "Ge", "Ge", "Ge", "Ge", "Ge", "Ge", "Ge", "Ge", "Ge", "Ge", "Ge", "Ge", "Ge", "Ge", "Ge", "Ge", "Ge", "Ge", "Ge", "Ge", "Ge", "Ge", "Ge", "Ge", "Ge", "Ge", "Ge", "Ge", "Ge", "Sc", "Sc", "Ge", "Ge", "Ge", "Ge", "Ge", "Sc", "Sc", "Ge", "Ge", "Co", "Co", "Co", "Co", "Sc", "Sc", "Sc", "Sc", "Co", "Co", "Co", "Co", "Sc", "Sc", "Sc", "Sc", "Co", "Co", "Co", "Co", "Sc", "Sc", "Sc", "Sc", "Co", "Co", "Co", "Co", "Sc", "Sc", "Sc", "Sc", "Co", "Co", "Co", "Co", "Sc", "Sc", "Sc", "Sc", "Co", "Co", "Co", "Co"], "cartesian_positions_angstrom": [[-6.751, 5.263, -15.081], [-9.726, 5.294, -15.095], [-0.707, 5.241, -14.959], [-3.722, 5.271, -14.918], [-5.243, 0.532, -14.427], [-11.124, 0.429, -14.415], [-8.219, 0.344, -14.378], [-2.167, 0.453, -14.131], [-9.741, 2.481, -13.882], [-6.887, 2.23, -13.604], [-3.714, 2.502, -13.446], [-0.595, 2.555, -13.357], [-10.995, 4.864, -12.888], [-8.329, 4.759, -12.926], [-5.697, 4.396, -12.717], [-0.329, 6.812, -12.573], [-3.95, 6.804, -12.572], [-6.508, 6.544, -12.536], [-2.113, 5.153, -12.568], [-9.37, 6.953, -12.097], [-9.754, 3.327, -11.406], [-2.194, 3.244, -11.175], [-5.827, 0.968, -10.722], [-2.1, 0.652, -10.748], [-0.06, 4.873, -10.674], [-7.463, 4.843, -10.638], [-4.161, 4.927, -10.576], [-8.096, 0.02, -8.863], [-12.046, 0.035, -8.781], [-9.963, 3.496, -8.806], [-5.982, 3.463, -8.72], [-1.996, 3.452, -8.675], [-4.037, -0.006, -8.643], [-10.046, 1.173, -7.843], [-11.989, 4.685, -7.786], [-7.993, 4.676, -7.773], [-6.079, 1.144, -7.775], [-1.995, 1.12, -7.75], [-4.013, 4.614, -7.728], [-6.02, 1.158, -5.325], [-8.027, 4.634, -5.325], [-2.007, 1.158, -5.325], [-4.013, 4.634, -5.325], [-10.033, 1.158, -5.325], [0.0, 4.634, -5.325], [-4.013, 2.317, -4.506], [-6.02, 5.793, -4.506], [0.0, 2.317, -4.506], [-2.007, 5.793, -4.506], [-8.027, 2.317, -4.506], [-10.033, 5.793, -4.506], [-4.013, 2.317, -2.048], [-6.02, 5.793, -2.048], [0.0, 2.317, -2.048], [-2.007, 5.793, -2.048], [-8.027, 2.317, -2.048], [-10.033, 5.793, -2.048], [-2.007, 3.476, -1.229], [-4.013, 6.951, -1.229], [-10.033, 3.476, -1.229], [0.0, 6.951, -1.229], [-6.02, 3.476, -1.229], [-8.027, 6.951, -1.229], [-2.007, 3.476, 1.229], [-4.013, 6.951, 1.229], [-10.033, 3.476, 1.229], [0.0, 6.951, 1.229], [-6.02, 3.476, 1.229], [-8.027, 6.951, 1.229], [0.0, 4.634, 2.048], [-2.007, 1.158, 2.048], [-8.027, 4.634, 2.048], [-10.033, 1.158, 2.048], [-4.013, 4.634, 2.048], [-6.02, 1.158, 2.048], [0.0, 4.634, 4.506], [-2.007, 1.158, 4.506], [-8.027, 4.634, 4.506], [-10.033, 1.158, 4.506], [-4.013, 4.634, 4.506], [-6.02, 1.158, 4.506], [-10.033, 5.793, 5.325], [0.0, 2.317, 5.325], [-6.02, 5.793, 5.325], [-8.027, 2.317, 5.325], [-2.007, 5.793, 5.325], [-4.013, 2.317, 5.325], [-5.984, 5.696, 7.746], [-10.073, 5.772, 7.768], [-7.878, 2.381, 7.756], [-0.068, 2.325, 7.797], [-2.037, 5.66, 7.797], [-3.925, 2.349, 7.844], [-9.985, 3.353, 8.517], [-8.013, 0.046, 8.562], [-4.006, 6.918, 8.619], [-0.094, 6.917, 8.652], [-5.894, 3.433, 8.869], [-1.971, 3.449, 8.983], [-6.416, 5.632, 10.587], [-9.911, 5.703, 10.57], [-10.254, 2.258, 10.729], [-8.05, 0.849, 11.0], [-3.868, 6.541, 11.125], [-0.476, 6.478, 11.144], [-2.16, 1.414, 11.393], [-3.879, 3.718, 11.853], [-0.504, 3.682, 11.89], [-6.665, 3.799, 12.516], [-9.649, 3.859, 12.568], [-8.185, 5.784, 12.626], [-2.186, 5.775, 12.623], [-5.156, 5.763, 12.888], [-11.174, 5.728, 12.868], [-6.613, 1.038, 13.375], [-9.683, 1.032, 13.394], [-0.596, 0.974, 13.625], [-3.675, 0.968, 13.661], [-2.162, 3.074, 13.917], [-5.149, 3.095, 14.208], [-8.139, 3.123, 14.235], [-11.19, 3.101, 14.231], [-3.634, 5.107, 14.911], [-0.675, 5.117, 14.894], [-9.653, 5.243, 14.981], [-6.66, 5.251, 14.999], [-11.161, 0.332, 15.576], [-2.158, 0.296, 15.615], [-5.167, 0.325, 15.609], [-8.148, 0.386, 15.549], [-0.671, 2.418, 16.299], [-3.647, 2.429, 16.376], [-6.642, 2.418, 16.355], [-9.665, 2.41, 16.306], [-11.171, 4.523, 16.974], [-2.171, 4.525, 17.032], [-5.148, 4.523, 17.046], [-8.135, 4.517, 17.027], [-0.642, 6.607, 17.683], [-3.664, 6.6, 17.748], [-6.656, 6.629, 17.816], [-9.638, 6.627, 17.724], [-11.168, 1.736, 18.369], [-2.162, 1.741, 18.426], [-5.149, 1.751, 18.494], [-8.137, 1.767, 18.462], [-0.628, 3.83, 19.0], [-3.648, 3.865, 19.203], [-6.626, 3.875, 19.176], [-9.66, 3.854, 19.049], [-11.161, 5.924, 19.77], [-2.16, 5.936, 19.835], [-5.139, 5.93, 20.005], [-8.176, 5.919, 19.923]]}}], "notes_on_the_results": {"notes": ["at electron barriers under 0.28 eV the Fermi level is inside r²SCAN's own conduction band, whose electrons may hold the barrier up", "at hole barriers under 0.02 eV the Fermi level is inside r²SCAN's own valence band, whose holes may hold the barrier up", "in all of its cells the two crystals have mixed, so the interface isn't abrupt: the barrier there is that of the mixed layer found, and not of the contact's own crystal and face, and the interface energy includes the heat of that reaction, as far as this thin cell and short search let it go", "the search could add or remove atoms at the chemical potentials given, as if from a reservoir, and the interface energy includes what that gained; had the two crystals been their only source, with pure elements left over, the same cells would give 0.13 J/m², or less if those elements reacted in turn"]}, "run_times": ["structure search with the learned potential PET-MAD, 4 runs (103 to 228 atoms): 566 to 1,127 s each on 16 vCPUs (AMD EPYC).", "r²SCAN relaxation in our DFT code (228 atoms): 623 s on 60 vCPUs (AMD EPYC).", "r²SCAN single point in our DFT code (228 atoms): 1,469 s on 60 vCPUs (AMD EPYC).", "r²SCAN relaxation in our DFT code, 2 runs (154 atoms): 231 to 248 s each on 16 vCPUs (Intel Xeon).", "r²SCAN single point in our DFT code, 2 runs (154 atoms): 201 to 237 s each on 16 vCPUs (AMD EPYC)."]}